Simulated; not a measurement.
{"formula": "KAlTi2O6", "space_group": "C2/c", "property": "relaxed structure and formation energy", "method": {"name": "r²SCAN", "program": "dft", "known_error": "On oxides and halides in our tests, it missed measured formation enthalpies by 0.07 eV per atom and volumes by 1% on average. Its competing phases and elements may have used any of our builds. Put on one zero, their energies agreed within 0.13 meV per atom in nine of ten, but about one magnetic run in fifty ended in another state."}, "notes": ["A learned potential took the relaxation's first steps, and DFT finished it. No distortion of lower symmetry was looked for, except any that an order of spins or orbitals brings, so the crystal may be unstable against one.", "The hull is built from a list of measured and predicted phases of these elements, in the same method. Most of those were relaxed by a learned potential and then loosely by DFT, which in a few left the potential's cell as it was.", "In our tests the cohesive energies of 22 transition metals missed by 0.4 eV per atom on average, and a compound carries its elements' errors in proportion.", "A label such as O1 counts that element's sites, in the structure's order.", "The formation energy is relative to bcc K, fcc Al, ω-Ti (lower in r²SCAN than its usual form) and O₂ molecules.", "Our list of phases has no other structure of this formula, so none was compared.", "In a wide-gap oxide of Ti, V, Nb, Ta, Mo or W, the gap in r²SCAN is typically 0 to 15% below the measured edge of absorption, by our tests."], "structure": {"cell": {"a": 9.126, "b": 11.439, "c": 6.131, "beta": 112.49}, "sites": [["K", "4e", 0, 0.1039, 0.25], ["Al", "4e", 0, 0.799, 0.25], ["Ti", "8f", 0.144, 0.4191, 0.1545], ["O", "8f", 0.0734, 0.282, 0.0116], ["O", "8f", 0.122, 0.4602, 0.4444], ["O", "8f", 0.1442, 0.1042, 0.7274]], "relaxed_in": "r²SCAN", "before_relaxation": {"source": "a calculated one from the Alexandria database", "space_group": "C2/c", "cell": {"a": 9.252, "b": 11.589, "c": 6.186, "beta": 112.34}, "sites": [["K", "4e", 0, 0.1041, 0.25], ["Al", "4e", 0, 0.7971, 0.25], ["Ti", "8f", 0.1455, 0.4192, 0.1538], ["O", "8f", 0.071, 0.2833, 0.0115], ["O", "8f", 0.1242, 0.4624, 0.4425], ["O", "8f", 0.1445, 0.1065, 0.7303]]}}, "values": {"formation_energy_eV_per_atom": -3.111, "energy_above_hull_meV_per_atom": 57, "cohesive_energy_eV_per_atom": 6.2, "band_gap_eV": 3.84, "gap_is_direct": false, "least_direct_gap_eV": 3.86, "density_g_per_cm3": 2.9, "volume_Å3_per_atom": 14.78, "magnetic_order": "none", "dimensions_of_bonding": 3, "is_polar": false, "nearest_neighbours_Å": {"Al–O": 1.75, "Ti–O": 1.79, "K–O": 2.71}, "neighbours": {"K": "8 O (6 at 2.71 to 2.75 and 2 at 3.32 Å) and 2 Al at 3.26 Å [2 more O at 3.90 Å]", "Al": "4 O (2 at 1.75 and 2 at 1.77 Å) [AlO₄ tetrahedron, angles 102 to 116°]", "Ti": "5 O (4 at 1.79 to 1.92 and 1 at 2.31 Å) [distorted TiO₅ trigonal bipyramid]", "O1": "1 Al at 1.75 Å, 1 Ti at 1.79 Å (Al–O–Ti 148°) and 1 K at 2.74 Å", "O2": "3 Ti (1 at 1.85, 1 at 1.92 and 1 at 2.31 Å, the nearest two 144° apart) and 1 K at 3.32 Å", "O3": "1 Al at 1.77 Å, 1 Ti at 1.81 Å (Al–O–Ti 141°) and 2 K at 2.71 and 2.75 Å"}, "shortest_distances_of_other_pairs_Å": {"Ti–Ti": 3.18, "Al–Ti": 3.37, "K–Ti": 3.73, "K–K": 3.88}, "lowest_mixture_of_other_formulas": [{"formula": "K2Ti4O9", "space_group": "C2/m", "share_of_atoms": 0.545, "formation_energy_eV_per_atom": -3.116, "structure_is_from": "the Materials Project"}, {"formula": "KAl11O17", "space_group": "P6_3/mmc", "share_of_atoms": 0.264, "formation_energy_eV_per_atom": -3.251, "structure_is_from": "the Materials Project"}, {"formula": "K2Ti6O13", "space_group": "C2/m", "share_of_atoms": 0.191, "formation_energy_eV_per_atom": -3.199, "structure_is_from": "the Materials Project"}], "energy_above_that_mixture_meV_per_atom": 57}, "notes_on_the_results": {"notes": ["Through its 4 O, Al shares corners with 4 Ti. Through its 5 O, Ti shares edges with 2 Ti, and corners with 2 Al and 2 Ti (Ti–O–Ti 144°). That count leaves out K.", "No moments survive from a start with parallel spins.", "The band gap is indirect, from a point near k = (0.01, 1, −0.25) to the zone-boundary point k = (0, 1, 0). At their nearest, the two edges' k-points lie 0.27 Å⁻¹ apart. The least direct gap lies at a point near k = (0.02, 0.93, −0.14). Here k is in the reciprocal axes of the conventional cell."]}, "run_times": {"relaxation_and_ground_state": ["The learned potential PET-MAD, first guess at the structure, which DFT may not use (20 atoms): 13 s on 4 vCPUs (AMD EPYC).", "r²SCAN single point (20 atoms, 36 k-points, spin-polarised): 20 s on 4 vCPUs (Intel Xeon).", "r²SCAN single point (20 atoms, 150 k-points): 5 s on 16 vCPUs (AMD EPYC).", "r²SCAN relaxation (20 atoms, 36 k-points, 6 steps): 5 s on 16 vCPUs (AMD EPYC).", "r²SCAN single point with band energies, 2 runs (20 atoms, 36 k-points): 6 s (bands at 89 k-points) and 14 s (bands at 44 k-points) on 16 vCPUs.", "Together these used 10 vCPU-minutes."]}}